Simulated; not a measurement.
{"formula": "Hf2CuAu", "space_group": "P4mm", "property": "optical response and colour of a metal", "method": {"name": "r²SCAN", "program": "dft", "known_error": "In our tests on 21 metals, its reflectance near 633 nm missed the measured one by 4 percentage points in the median, but by 19 to 28 in copper, TiN and AuAl₂, and in an earlier test by 38 in VN."}, "notes": ["The spectrum is that of independent particles, without local fields or spin–orbit coupling. The free electrons' damping isn't calculated, but taken as 0.1 eV. The transitions between bands are smeared by 0.1 eV, and their lifetimes, which would smooth peaks and dips, are left out.", "A reflectance is a flat surface's at normal incidence, and the colour is that of its mirror reflection in daylight. They and ε are means over polarisations. The film is free-standing and has that mean ε, and the sunlight is AM1.5G. The sphere is far smaller than the wavelength, and a value for a range is a mean over photon energy.", "r²SCAN puts the filled d bands of Cu and Au too high, so any transitions from them begin too low, in a true metal by some tenths of an eV.", "The lowest plasmon is taken as the first energy at which ε₁ rises through zero with an ε₂ under 2, or under 5 if that zero is sharp. The strongest peak of energy loss can lie far higher. Over 8 eV ε₁ often grazes zero, so the plasmon can be many eV wide, and another zero could have counted. Its energy hasn't been tested against measurement."], "structure": {"cell": {"a": 3.376, "c": 6.326}, "sites": [["Hf", "1a", 0, 0, 0], ["Hf", "1b", 0.5, 0.5, 0.303], ["Cu", "1a", 0, 0, 0.5294], ["Au", "1b", 0.5, 0.5, 0.7541]], "relaxed_in": "r²SCAN", "starting_structure": "a calculated one from the Open Quantum Materials Database"}, "values": {"unscreened_plasma_energy_of_free_electrons_eV": 4.48, "least_unscreened_plasma_energy_over_polarisations_eV": 3.69, "polarisation_of_plasmon_and_onset": "across c", "lowest_plasmon_eV": 13.02, "interband_onset_eV": null, "reflectance_percent": {"450 nm": 53, "550 nm": 51, "633 nm": 50, "650 nm": 50}, "permittivity_at_633_nm": {"ε1": 8.7, "ε2": 21}, "interband_ε2": {"0.5 eV": 11, "0.75 eV": 8.5, "1 eV": 15, "1.25 eV": 20, "1.5 eV": 17, "2 eV": 20, "3 eV": 21, "5 eV": 8.5}, "colour_CIELAB": {"L*": 77, "a*": -1, "b*": -4, "C*": 4}, "sunlight_absorbed_by_an_opaque_piece_percent": 47, "daylight_through_a_10_nm_film_percent": 19, "width_of_hyperbolic_range_eV": 0.0, "absorption_of_a_small_sphere_in_water_um2_per_um3": {"400 to 700 nm": 10, "700 to 1350 nm": 4.9}, "mean_interband_ε2_from_800_to_2500_nm": 14}, "ground_state": {"method": "r²SCAN", "program": "dft", "energy_above_hull_meV_per_atom": 17, "magnetic_order": "none"}, "notes_on_the_results": {"notes": ["The free electrons' plasma energy is 4.48 eV (4.8 across c and 3.7 along c). The plasmon is given for light polarised across c, where the crystal conducts best. That polarisation's ε₁ first rises through zero at 0.86 eV, but with an ε₂ of 18 that is too damped to count as a plasmon. The lowest zero that is sharp, or has little loss, is the plasmon at 13.02 eV.", "Up to 8 eV, the mean ε₂ of the transitions between bands has a local peak of 25 at 2.5 eV. For light polarised across c, the ε₂ of the transitions between bands is already over 1 at 0.3 eV, the lowest energy that is looked at, so no onset is given. A clear window, in which it stays under 1 just above the plasmon, is looked for only where the plasmon lies under 5 eV.", "Between 0.5 and 5 eV, a small sphere of it in water absorbs with its most prominent peak at 3.92 eV, where its cross-section for each volume is 50 μm² per μm³ and ε is −3.7 + 8.3i for the polarisation that absorbs most. The sphere's plasmon needs ε₁ near −3.5 and a small ε₂.", "From 3.93 eV to 4.76 eV, ε₁ is negative for one polarisation and positive for another, and that is the widest of several such stretches. But to count as hyperbolic it has to be larger in size than ε₂ in both, and no such range is 0.05 eV wide. Within that stretch it comes nearest at 4.44 eV, where ε is −2.6 + 8.4i across c and 2.9 + 11i along c."]}, "run_times": {"this_property": ["r²SCAN single point with independent-particle optics (4 atoms, 810 k-points, 405-point k-mesh for the optics, 78 bands, k·p interpolation between the k-points): 39 s on 4 vCPUs (AMD EPYC)."]}}